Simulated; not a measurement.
{"formula": "Ba1.786Sr0.214In2O5", "space_group": "Ima2", "property": "random alloy", "of": {"alloy": "(Ba1-xSrx)2In2O5", "x": 0.107}, "method": {"name": "r²SCAN on a special quasirandom cell of 126 atoms, at 0 K and without the entropy of mixing; the gap is HSE06's without spin–orbit coupling, self-consistent on one k-point, plus what a dense mesh adds in the end members, and with degenerate band edges averaged", "program": "The DFT code, and icet 4.0 for the arrangement", "known_error": "In our tests on 31 oxides and halides of Zn, Cd, Ga, In, Ge, Sn or Sb, HSE06's gap was nearly always narrower than the measured one, by 0.55 eV on average."}, "notes": ["In our tests two codes' mixing energies differed by up to 1.3 meV per atom, which here would be 0.06 eV in the interaction parameter.", "The cell holds only 3 Sr atoms, so it is a rough stand-in for a random alloy, above all for the bowing.", "The formation energy is relative to bcc Ba, fcc Sr (ferromagnetic in r²SCAN, unlike the real metal; the moments lower that metal by about 8 meV per Sr atom), tetragonal In and O₂ molecules.", "Coordinates of k are in the reciprocal axes of the conventional cell."], "caution": "Some of these results are doubtful; see the notes after them.", "structure": {"cell": {"a": 16.627, "b": 6.127, "c": 5.966}, "sites": [[{"Ba": 0.893, "Sr": 0.107}, "8c", 0.1087, 0.0164, 0], ["In", "4a", 0, 0, 0.4944], ["In", "4b", 0.25, 0.5633, 0.0269], ["O", "4b", 0.25, 0.6316, 0.3708], ["O", "8c", 0.0087, 0.7458, 0.248], ["O", "8c", 0.1373, 0.0561, 0.4716]], "relaxed_in": "r²SCAN", "starting_structure": "one between the relaxed Ba2In2O5 and Sr2In2O5, both begun in the structure of Ba2In2O5, which is a calculated one from the Materials Project"}, "values": {"band_gap_eV": 2.21, "band_gap_with_spin_orbit_eV": 2.21, "gap_type": null, "valence_top_at": "zone-boundary point k = (1, 0, 0)", "conduction_bottom_at": "Γ", "least_direct_gap_eV": 2.21, "bowing_at_this_x_eV": -0.11, "end_members_gaps_in_this_structure_eV": {"Ba2In2O5": 2.19, "Sr2In2O5": 2.3}, "mixing_energy_meV_per_atom": 1.0, "interaction_parameter_eV_per_shared_site": 0.048, "formation_energy_eV_per_atom": -2.321, "density_g_per_cm3": 6.27, "volume_Å3_per_atom": 16.88, "volume_above_vegards_law_percent": 0.0}, "ground_state": {"method": "r²SCAN", "program": "dft", "energy_above_hull_meV_per_atom": 10}, "notes_on_the_results": {"notes": ["The direct and indirect gaps are too close to tell which is the smaller.", "Among measured and predicted phases the hull is of Ba3In2O6 (I4/mmm), BaIn2O4 (P2_1/m) and SrIn2O4 (Pnma), and lies 9 meV per atom below the end members in this structure, from which the mixing energy is taken.", "The structure is the supercell's average, in Ba2In2O5's symmetry, and the atoms lie up to 0.22 Å from its sites. A learned potential took the relaxation's first steps, and DFT finished it."]}, "run_times": {"this_property": ["r²SCAN single point, 2 runs (18 atoms): 19 s (144 k-points) and 25 s (32 k-points, spin-polarised) on 4 vCPUs.", "r²SCAN relaxation (18 atoms, 32 k-points, 5 steps): 19 s on 4 vCPUs (AMD EPYC 9R45).", "r²SCAN single point with band energies, 2 runs (18 atoms, 32 k-points): 21 s (bands at 60 k-points) and 24 s (bands at 8 k-points) on 4 vCPUs.", "The learned potential PET-MAD, first guess at the structure, which DFT may not use (18 atoms): 13 s on 4 vCPUs (Intel Xeon).", "r²SCAN single point, 5 runs (18 atoms): from 14 s to 35 s (both of those: 32 k-points, spin-polarised) on 4 vCPUs, summing to 2.1 min.", "r²SCAN relaxation, 2 runs (18 atoms, 5 steps): 19 s (24 k-points) and 21 s (32 k-points) on 4 vCPUs (AMD EPYC).", "r²SCAN relaxation (126 atoms, 2×2×2 k-mesh, 4 steps): 1.8 min on 16 vCPUs (AMD EPYC).", "r²SCAN single point with band energies, 2 runs: 14 s (18 atoms, 32 k-points, bands at 60 k-points) and 24 s (126 atoms, 1 k-point, bands at 2 k-points) on 16 vCPUs (AMD EPYC).", "r²SCAN single point with band energies, 3 runs (18 atoms): from 10 s (7 k-points, bands at 2 k-points) to 13 s (32 k-points, bands at 8 k-points) on 4 vCPUs (AMD EPYC), summing to 33 s.", "The learned potential PET-MAD, relaxations of the shaken end members, with the choice of their supercell (126 atoms): 49 s on 4 vCPUs (Intel Xeon).", "HSE06 single point with band energies, 4 runs (18 atoms, bands at 2 k-points): from 16 s (7 k-points) to 44 s (64 k-points) on 16 vCPUs (AMD EPYC), summing to 1.9 min.", "icet and the learned potential PET-MAD, search for a special quasirandom structure, and its relaxation to start DFT from (126 atoms): 49 s on 4 vCPUs (Intel Xeon).", "r²SCAN+SOC single point with band energies, 2 runs (18 atoms, 7 k-points, bands at 2 k-points): 28 to 33 s each on 4 vCPUs (AMD EPYC).", "HSE06 single point with unfolded bands (126 atoms, 1 k-point, bands at 2 k-points): 21 min on 32 vCPUs (AMD EPYC).", "Together these used 13 vCPU-hours.", "Its runs, timed or not, include those on its pure end members."]}}